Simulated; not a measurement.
{"formula": "Ag2PdO2", "space_group": "Immm", "property": "surface energy and band edges", "of": {"face": "(0 1 3)", "termination": "O, with Ag at 0.92 Å beneath it as cut"}, "method": {"name": "r²SCAN on a slab, with HSE06 for the band edges that are marked so", "program": "dft", "known_error": "In our tests on ten faces, ionisation energies were on average 0.4 eV off in HSE06 and 0.8 in r²SCAN, and up to 1.1 and 1.7 too low (MgO), and seven faces' affinities 0.3 and 0.4 eV off on average, and up to 0.9 and 1.2; the surface energy is untested."}, "notes": ["The cut breaks 23.6 Ag–O (2.28 to 2.64 Å), 15.7 Ag–Pd (3.07 Å) and 3.9 Ag–Ag (2.83 Å) bonds per nm², for the two new faces together.", "The slab is bare and stoichiometric. A learned potential (PET-OMat) chose its cut and starting positions, from which r²SCAN relaxed it, with its middle held. A reconstruction may have been missed.", "The remaining notes are on the crystal's structure and ground state.", "r²SCAN puts Cu's and Ag's filled d levels too high, so such a compound's gap is typically 0.8 to 1.5 eV too narrow, and can close."], "values": {"surface_energy_J_per_m2": 0.8, "ionisation_energy_eV": 5.53, "electron_affinity_eV": 5.27, "ionisation_energy_hse06_eV": 6.09, "electron_affinity_hse06_eV": 4.97, "gap_at_face_eV": 0.26, "tensile_surface_stress_averaged_over_directions_N_per_m": 1.2, "outer_atoms_move_out_from_slab_middle_A": {"O": -0.33}}, "structure": {"cell": {"a": 3.01, "b": 4.554, "c": 9.938}, "sites": [["Ag", "4i", 0, 0, 0.3576], ["Pd", "2a", 0, 0, 0], ["O", "4j", 0.5, 0, 0.1392]], "relaxed_in": "r²SCAN", "starting_structure": "a measured one from the Crystallography Open Database", "slab": {"atoms": 40, "thickness_A": 21.4, "surface_cell": {"a": 3.01, "b": 8.58, "gamma": 79.9}}}, "ground_state": {"method": "r²SCAN", "program": "dft", "energy_above_hull_meV_per_atom": 33, "magnetic_order": "none"}, "run_times": {"this_property": ["The learned potential PET-OMat, first guess at the structure, which DFT may not use (5 atoms): 8 s on 4 vCPUs (Intel Xeon).", "The learned potential PET-OMat, screening and relaxations of candidate slabs, 3 runs (at most 128 atoms): from 87 s (1 face) to 4.2 min (14 faces) on 16 vCPUs (AMD EPYC), summing to 7.4 min.", "r²SCAN relaxation in a fixed cell, 6 runs (cell with vacuum): from 8 s (15 atoms, 40 k-points, 3 steps) to 1.8 min (30 atoms, 24 k-points, 12 steps) on 16 vCPUs (AMD EPYC), summing to 4.4 min.", "r²SCAN single point, 8 runs: from 12 s (5 atoms, 490 k-points) to 1.9 min (25 atoms, 70 k-points, cell with vacuum) on 4 vCPUs (AMD EPYC), summing to 5.2 min.", "r²SCAN single point, 4 runs (cell with vacuum): from 13 s (20 atoms, 50 k-points) to 33 s (40 atoms, 40 k-points) on 16 vCPUs (AMD EPYC), summing to 1.7 min.", "r²SCAN single point with band energies, 3 runs (cell with vacuum): from 23 s (25 atoms, 70 k-points, bands at 37 k-points) to 50 s (40 atoms, 40 k-points, bands at 31 k-points) on 16 vCPUs (AMD EPYC), summing to 1.9 min.", "r²SCAN single point with band energies, 2 runs (5 atoms, bands at 1 k-point): 7 s (243 k-points) and 9 s (384 k-points) on 4 vCPUs (AMD EPYC).", "HSE06 single point with band energies (5 atoms, 243 k-points, bands at 6 k-points): 17 s on 16 vCPUs (AMD EPYC).", "HSE06 single point, 3 runs (cell with vacuum): from 66 s (15 atoms, 24 k-points) to 7.9 min (30 atoms, 12 k-points) on 16 vCPUs (AMD EPYC), summing to 13 min.", "Together these used 7.9 vCPU-hours.", "These runs were for 3 cuts of its faces together."]}}